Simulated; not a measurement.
{"formula": "Hf3Fe2Ag", "space_group": "P4/mmm", "property": "magnetic ordering temperature, exchange couplings and magnons", "method": {"name": "r²SCAN linear response, with a classical Monte Carlo", "program": "The DFT code and UppASD 6.0.2"}, "notes": ["The spins are turned slightly, with all the electrons free to relax, and the energy is mapped on E = −Σ J e·e over pairs of unit vectors, so a positive J favours parallel spins.", "The Curie–Weiss temperature is much rougher than an ordering temperature, and can have the wrong sign where couplings compete.", "A coupling's neighbours are the number of such pairs that an atom of its first site has, on average.", "An element's sites are numbered as they come in the structure.", "The values leave out spin–orbit coupling.", "The remaining notes are on the crystal's structure and ground state.", "r²SCAN puts the magnetic metals Cr, Fe and Co too low in energy beside many of their compounds, so one that has been made can seem unstable, most of all where that element is among its competing phases.", "r²SCAN can give a metal moments that are too large, or that the real one lacks, and can choose the wrong order."], "caution": "Some of these results are doubtful; see the notes after them.", "structure": {"cell": {"a": 3.17, "c": 10.198}, "sites": [["Hf", "1a", 0, 0, 0], ["Hf", "2g", 0, 0, 0.3038], ["Fe", "2h", 0.5, 0.5, 0.16], ["Ag", "1d", 0.5, 0.5, 0.5]], "relaxed_in": "r²SCAN", "starting_structure": "a calculated one from the Alexandria database"}, "values": {"neel_temperature_K": 521, "mean_field_temperature_K": 674, "curie_weiss_temperature_K": 587, "model_keeps_the_order": true, "magnon_bandwidth_meV": 399, "fastest_magnon_speed_km_per_s": 29, "slowest_magnon_speed_km_per_s": 22, "mean_spins_by_hirshfeld_partitioning_μB": {"Fe": 1.3}, "chief_couplings": [{"pair": "Fe–Fe", "distance_Å": 3.17, "neighbours": 4, "spins": "parallel", "J_meV": 24.6}, {"pair": "Fe–Fe", "distance_Å": 3.26, "neighbours": 1, "spins": "parallel", "J_meV": 25.8}, {"pair": "Fe–Fe", "distance_Å": 4.48, "neighbours": 4, "spins": "parallel", "J_meV": 0.7}, {"pair": "Fe–Fe", "distance_Å": 4.55, "neighbours": 4, "spins": "parallel", "J_meV": 1.4}, {"pair": "Fe–Fe", "distance_Å": 5.54, "neighbours": 4, "spins": "parallel", "J_meV": -3.4}, {"pair": "Fe–Fe", "distance_Å": 6.34, "neighbours": 4, "spins": "parallel", "J_meV": 10.1}, {"pair": "Fe–Fe", "distance_Å": 6.94, "neighbours": 1, "spins": "opposed", "J_meV": -6.1}, {"pair": "Fe–Fe", "distance_Å": 10.2, "neighbours": 2, "spins": "opposed", "J_meV": -1.8}]}, "ground_state": {"method": "r²SCAN", "program": "dft", "energy_above_hull_meV_per_atom": 89, "magnetic_order": "antiferromagnetic"}, "notes_on_the_results": {"notes": ["In this calculation it is a metal. The moments on Hf1 (0.59 μB) and Hf2 (0.37 μB) count as induced, and not as spins. Induced moments are by Hirshfeld's partitioning. The spins of Fe are given the atoms' own moments, by Hirshfeld's partitioning, since the DFT code's figure for the moment that turns with each is much smaller, or of the other sign. The magnons depend on that choice, and are rough.", "All of one atom's couplings add up to: Fe +174 meV. In such a sum each counts as positive where it favours this order. The model fades them out between 12 and 24 Å, and each sum is of the faded ones, though the chief couplings are given whole. In the model, parallel spins lie 11 meV per spin above this order, with the structure held.", "In the model this order is stable against every small turn, so no spiral, canting or other order lies lower.", "The magnons are from linear spin-wave theory without anisotropy. The higher magnons would be broadened by the electrons' spin flips.", "The response is on a k-mesh of 726 points, with a smearing of 0.1 eV.", "A metal's distant couplings converge slowly. In our test on 142 metals of up to 16 atoms, by the force theorem, a k-mesh 1.5 times as fine, with the couplings faded out by 36 Å, changed the mean-field temperature by a median 1%. It changed those stiffnesses and magnon speeds that we would give as values by a median 3%, and one in ten by over 14%, and it reversed the order's stability against small turns in 9 of the metals."]}, "run_times": {"this_property": ["r²SCAN single point (12 atoms, 72 k-points, spin-polarised, light settings): 11 s on 4 vCPUs (Intel Xeon).", "r²SCAN single point with exchange couplings (12 atoms, 726 k-points, spin-polarised): 21 min on 16 vCPUs (Intel Xeon).", "UppASD, classical Heisenberg Monte Carlo temperature scan with the model's ground state and spin waves (4 spins and 2,234 couplings per cell, supercells of some thousands of spins): 8.8 min on 4 vCPUs (AMD EPYC).", "Together these used 6.1 vCPU-hours."]}}